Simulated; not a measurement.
{"formula": "InAs", "space_group": "P6_3mc", "property": "vacancy", "of": {"defect": "In vacancy", "ends_as": "As on In's site beside a vacancy of As", "charge": 0}, "method": {"name": "r²SCAN+rVV10 supercell, relaxed in a fixed cell", "program": "dft", "known_error": "In 25 pure metals the vacancy's energy was 0.3 eV from the measured one on average and up to 1.1 eV off, and five vacancies other than O's in compounds with a gap were 0.2 to 1.1 eV too low; no alloy or metallic compound was checked, and of magnetic compounds only two oxides, whose O vacancies were 0.3 and 0.9 eV too high."}, "notes": ["It is in a supercell of 72 atoms that repeats every 12.9 Å.", "In the compound the chemical potential of In is at most its element's, and wherever it is lower, the vacancy costs less by as much.", "This functional tends to spread electrons that may really be localised, with a distortion and a deep level, and no starting structure was made to localise a single one.", "Only the neutral defect was calculated, though in a crystal with a gap a charged one may cost less."], "caution": "Some of these results are doubtful; see the notes after them.", "values": {"formation_energy_with_its_atom_put_in_its_element_eV": 3.32, "the_same_with_no_atom_moved_eV": 4.16, "element_as": "fcc In (space group Fm-3m)", "change_of_net_moment_muB": null}, "structure": {"cell": {"a": 4.291, "c": 7.054}, "sites": [["In", "2b", "1/3", "2/3", 0], ["As", "2b", "1/3", "2/3", 0.3743]], "relaxed_in": "r²SCAN+rVV10", "starting_structure": "a calculated one from the Open Quantum Materials Database"}, "ground_state": {"method": "r²SCAN+rVV10", "program": "dft", "energy_above_hull_meV_per_atom": 7, "magnetic_order": "none"}, "notes_on_the_results": {"notes": ["Relaxing moves the nearest atoms: 4 As by 0.13 to 2.54 Å inwards. One As atom moves into the empty site and leaves its own, so the defect is an antisite beside a vacancy of As. The distances that shorten by 0.4 Å or more, to under 3.6 Å, are 3 As–As from 4.30 to 2.52 Å, 1 In–In from 4.31 to 3.26 Å and 1 In–In from 4.31 to 3.40 Å.", "It has no moment in this cell, where both spins share an odd number of electrons equally, though a lone vacancy would have at least one unpaired. The crystal's gap in r²SCAN+rVV10 is 0.18 eV, and the vacancy leaves 1.0 electrons in the conduction band or near it. Electrons or holes crowd the band of so small a cell, and an estimate of that, 0.37 eV, has been taken off the energy. Even so, the vacancy's energy can lie 0.5 eV from a lone one's.", "A learned potential (PET-OMat) gave DFT its first guess, and found no other low minimum by pushing the atoms around this vacancy. Four further starting structures for DFT had a new bond between two of the vacancy's anions, or one anion moved into the empty site. One of the second kind gave the lowest form. Also relaxed: the same site from a starting structure with an anion in the empty site, 0.06 eV higher (its largest move is As's 2.52 Å, its shortest new contact is As–As at 2.52 Å and its highest filled level lies about 0.4 eV above the valence band); the same site from its first guess, 0.21 eV higher (its largest move is As's 0.44 Å).", "The remaining notes are on the crystal's structure and ground state.", "The crystal lies 7 meV per atom above another structure of this formula, a measured one (COD 1537448) in space group F-43m.", "In r²SCAN+rVV10, a gap as narrow as this crystal's is often half the real one, or less."]}, "run_times": {"this_property": ["The learned potential PET-OMat, relaxations of a supercell with a vacancy (71 atoms, 1 defect position): 29 s on 16 vCPUs (Intel Xeon).", "r²SCAN+rVV10 relaxation in a fixed cell, 5 runs (71 atoms, 2×2×2 k-mesh): from 48 s (7 steps) to 2.2 min (8 steps) on 16 vCPUs, summing to 6.8 min.", "r²SCAN+rVV10 relaxation in a fixed cell (71 atoms, 2×2×2 k-mesh, 5 steps): 2.5 min on 4 vCPUs (Intel Xeon 6975P-C).", "r²SCAN+rVV10 relaxation in a fixed cell (72 atoms, 2×2×2 k-mesh, 6 steps): 6 s on one H100 GPU.", "r²SCAN+rVV10 single point, 8 runs (71 atoms): from 54 s (2×2×2 k-mesh, spin-polarised) to 2.5 min (3×3×3 k-mesh) on 16 vCPUs, summing to 13 min.", "r²SCAN+rVV10 single point, 6 runs: from 5 s (4 atoms, 486 k-points) to 6.3 min (71 atoms, 2×2×2 k-mesh, spin-polarised) on 4 vCPUs, summing to 14 min.", "r²SCAN+rVV10 single point, 3 runs (71 atoms, 2×2×2 k-mesh, spin-polarised): 5 to 7 s each on one H100 GPU, summing to 17 s.", "Together these used 6.5 vCPU-hours and 23 s of an H100.", "Its runs, timed or not, include those on the perfect crystal, but not any shared ones behind its element's energy."]}}